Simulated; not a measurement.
{"formula": "Ca3WO6", "space_group": "P2_1/c", "property": "formation and cohesive energy", "units": {"formation energy": "eV per atom", "cohesive energy": "eV per atom"}, "notes": ["The measured volume is a single paper's, mostly at room temperature, and other papers' can differ from it by 1 or 2%.", "These energies are for 0 K, without zero-point motion, and without spin–orbit coupling unless their method names it.", "The starting structure is a measured one from the Crystallography Open Database, with 20 atoms in the primitive cell.", "The ground states with a U are in PBE+U (U = 6.2 eV on W).", "A method without structure_from relaxed the crystal itself. Its time sums all of its runs on this crystal, with any search of magnetic orders. A method with structure_from starts from that ground state, whose runs its time leaves out, and so does one with relaxed_again_from, which then relaxes the crystal by its own method. Runs on elements and free atoms, which many crystals share, are mostly left out too. Machines differ, so like runs' times can differ severalfold. K-points are counted before symmetry."], "calculated": {"learned potentials": [{"method": "PET-MAD (a learned potential that was trained on r²SCAN), at its own relaxed structure and not DFT's", "program": "UPET 0.3.1; MACE 0.3.16; ASE 3.30", "values": {"formation energy": -3.063}, "vCPU_hours": 0.51, "longest_run": "The learned potentials MACE-MPA-0, PET-MAD, PET-OMat and PET-OMATPES, relaxation in each (32 atoms): 72 s on 4 vCPUs (AMD EPYC)", "time_is_shared_with": ["PET-OMATPES"]}, {"method": "PET-OMATPES (a learned potential that was trained on r²SCAN), at its own relaxed structure and not DFT's", "program": "UPET 0.3.1; MACE 0.3.16; ASE 3.30", "values": {"formation energy": -3.029}, "vCPU_hours": 0.51, "longest_run": "The learned potentials MACE-MPA-0, PET-MAD, PET-OMat and PET-OMATPES, relaxation in each (32 atoms): 72 s on 4 vCPUs (AMD EPYC)", "time_is_shared_with": ["PET-MAD"]}], "the local density approximation": [{"method": "LDA", "program": "our DFT code", "notes": ["Its PAW files were made for PBE, and in tests two programs' LDA formation energies typically differed by 0.01 eV per atom, and by 0.02 in oxides."], "values": {"formation energy": -3.18}, "volume_above_measured_percent": -5.2, "vCPU_hours": 0.17, "longest_run": "Our DFT code, LDA single point with band energies (20 atoms, 36 k-points, bands at 91 k-points): 25 s on 16 vCPUs (Intel Xeon)"}], "GGAs": [{"method": "BLYP", "program": "our DFT code", "values": {"formation energy": -2.985}, "volume_above_measured_percent": 4.7, "vCPU_hours": 0.2, "longest_run": "Our DFT code, BLYP single point with band energies (20 atoms, 36 k-points, bands at 97 k-points): 28 s on 16 vCPUs (Intel Xeon)"}, {"method": "PBE", "program": "VASP 6.6.1", "values": {"formation energy": -2.816}, "volume_above_measured_percent": 1.8}, {"method": "PBE", "program": "our DFT code", "values": {"formation energy": -2.811}, "volume_above_measured_percent": 1.9, "vCPU_hours": 0.17, "longest_run": "Our DFT code, PBE single point with band energies (20 atoms, 36 k-points, bands at 97 k-points): 23 s on 16 vCPUs (Intel Xeon)"}, {"method": "PBEsol", "program": "our DFT code", "values": {"formation energy": -2.893}, "volume_above_measured_percent": -1.8, "vCPU_hours": 0.096, "longest_run": "Our DFT code, PBEsol single point (20 atoms, 150 k-points): 20 s on 4 vCPUs (AMD EPYC)"}, {"method": "PBEsol", "program": "VASP 6.6.1", "values": {"formation energy": -2.901}, "volume_above_measured_percent": -1.9}, {"method": "revPBE", "program": "our DFT code", "values": {"formation energy": -2.652}, "volume_above_measured_percent": 4.5, "vCPU_hours": 0.1, "longest_run": "Our DFT code, revPBE single point (20 atoms, 150 k-points): 18 s on 4 vCPUs (AMD EPYC)"}, {"method": "RPBE", "program": "our DFT code", "values": {"formation energy": -2.638}, "volume_above_measured_percent": 5.3, "vCPU_hours": 0.1, "longest_run": "Our DFT code, RPBE single point (20 atoms, 150 k-points): 19 s on 4 vCPUs (AMD EPYC)"}], "GGAs with dispersion forces": [{"method": "BEEF-vdW", "program": "VASP 6.6.1", "values": {"formation energy": -2.87}, "volume_above_measured_percent": 3.0}, {"method": "optB86b-vdW", "program": "VASP 6.6.1", "values": {"formation energy": -3.032}, "volume_above_measured_percent": -0.7}, {"method": "optB88-vdW", "program": "VASP 6.6.1", "values": {"formation energy": -3.134}, "volume_above_measured_percent": 0.0}, {"method": "PBE+D3", "program": "our DFT code", "values": {"formation energy": -2.902}, "volume_above_measured_percent": -0.5, "vCPU_hours": 0.098, "longest_run": "Our DFT code, PBE+D3 single point (20 atoms, 150 k-points): 19 s on 4 vCPUs (AMD EPYC)"}, {"method": "rev-vdW-DF2", "program": "VASP 6.6.1", "values": {"formation energy": -3.016}, "volume_above_measured_percent": -0.4}, {"method": "revPBE+D3", "program": "our DFT code", "values": {"formation energy": -2.83}, "volume_above_measured_percent": -0.3, "vCPU_hours": 0.19, "longest_run": "Our DFT code, revPBE+D3 single point with band energies (20 atoms, 36 k-points, bands at 97 k-points): 27 s on 16 vCPUs (Intel Xeon)"}, {"method": "rVV10", "program": "VASP 6.6.1", "values": {"formation energy": -3.051}, "volume_above_measured_percent": 1.7}, {"method": "vdW-DF-cx", "program": "VASP 6.6.1", "values": {"formation energy": -2.966}, "volume_above_measured_percent": -1.3}, {"method": "vdW-DF2", "program": "VASP 6.6.1", "values": {"formation energy": -3.208}, "volume_above_measured_percent": 5.3}, {"method": "vdW-DF3-opt2", "program": "VASP 6.6.1", "values": {"formation energy": -3.053}, "volume_above_measured_percent": -1.0}, {"method": "BEEF-vdW, with its ensemble's spread", "program": "VASP 6.6.1", "relaxed_again_from": "r²SCAN", "uncertainty_of_the_calculation": {"formation energy": 0.32}, "values": {"formation energy": -2.87}}], "meta-GGAs": [{"method": "LAK", "program": "VASP 6.6.1", "values": {"formation energy": -3.093}, "volume_above_measured_percent": 0.9}, {"method": "MS2", "program": "VASP 6.6.1", "values": {"formation energy": -2.873}, "volume_above_measured_percent": -0.6}, {"method": "revTPSS", "program": "VASP 6.6.1", "notes": ["In our tests this functional took one or more elements, which it isn't run on, to energies that seem too low by over 0.1 eV per atom. A compound could do the same."], "values": {"formation energy": -2.827}, "volume_above_measured_percent": 0.1}, {"method": "r²SCAN", "program": "our DFT code", "values": {"formation energy": -3.059, "cohesive energy": 6.19}, "volume_above_measured_percent": -0.6, "vCPU_hours": 0.19, "longest_run": "Our DFT code, r²SCAN single point (20 atoms, 36 k-points, spin-polarised): 16 s on 4 vCPUs (AMD EPYC)"}, {"method": "r²SCAN", "program": "VASP 6.6.1", "values": {"formation energy": -3.069, "cohesive energy": 6.18}, "volume_above_measured_percent": -0.7}, {"method": "r²SCAN", "program": "ABINIT 10.8.3", "notes": ["With this program's PAW files, the formation energies of some oxides, nitrides and fluorides lay 0.04 to 0.07 eV per atom from another program's in tests."], "values": {"formation energy": -3.05}, "volume_above_measured_percent": -0.6}, {"method": "r²SCAN+D3", "program": "our DFT code", "values": {"formation energy": -3.106}, "volume_above_measured_percent": -1.7, "vCPU_hours": 0.13, "longest_run": "Our DFT code, r²SCAN+D3 single point (20 atoms, 36 k-points, spin-polarised): 16 s on 4 vCPUs (AMD EPYC)"}, {"method": "r²SCAN+D4", "program": "our DFT code", "values": {"formation energy": -3.092}, "volume_above_measured_percent": -1.3, "vCPU_hours": 0.27, "longest_run": "Our DFT code, r²SCAN+D4 single point with band energies (20 atoms, 36 k-points, bands at 97 k-points): 26 s on 16 vCPUs (Intel Xeon)"}, {"method": "r²SCAN+rVV10", "program": "our DFT code", "values": {"formation energy": -3.11, "cohesive energy": 6.32}, "volume_above_measured_percent": -1.6, "vCPU_hours": 0.35, "longest_run": "Our DFT code, r²SCAN+rVV10 single point with band energies (20 atoms, 36 k-points, bands at 92 k-points): 24 s on 16 vCPUs (Intel Xeon)"}, {"method": "SCAN", "program": "VASP 6.6.1", "values": {"formation energy": -3.063}, "volume_above_measured_percent": -1.4}, {"method": "r²SCAN+rVV10, corrected for spin–orbit coupling", "program": "our DFT code", "structure_from": "r²SCAN+rVV10", "spin_orbit_shift_from": {"formation energy": "r²SCAN+rVV10+SOC in our DFT code", "cohesive energy": "r²SCAN+rVV10+SOC in our DFT code"}, "values": {"formation energy": -3.105, "cohesive energy": 6.28}, "vCPU_hours": 0.089, "longest_run": "Our DFT code, r²SCAN+rVV10+SOC single point with band energies (20 atoms, 24 k-points, bands at 13 k-points): 20 s on 16 vCPUs (AMD EPYC)"}, {"method": "r²SCAN, corrected for spin–orbit coupling", "program": "our DFT code", "structure_from": "r²SCAN", "spin_orbit_shift_from": {"formation energy": "r²SCAN+SOC in our DFT code", "cohesive energy": "r²SCAN+SOC in our DFT code"}, "values": {"formation energy": -3.054, "cohesive energy": 6.14}, "vCPU_hours": 0.049, "longest_run": "Our DFT code, r²SCAN+SOC single point with band energies (20 atoms, 24 k-points, bands at 13 k-points): 11 s on 16 vCPUs (AMD EPYC)"}], "functionals with a Hubbard U": [{"method": "PBE+U", "program": "our DFT code", "is_fitted_to_such_measurements": true, "notes": ["The reference energies of O₂, F₂, Cl₂ and each metal with a U, and most values of U, were fitted to measured formation enthalpies, which may have included this crystal's."], "values": {"formation energy": -2.985}, "volume_above_measured_percent": 2.2, "vCPU_hours": 0.18, "longest_run": "Our DFT code, PBE+U single point (20 atoms, 150 k-points): 22 s on 4 vCPUs (AMD EPYC)"}], "hybrid functionals": [{"method": "B3LYP", "program": "our DFT code", "values": {"formation energy": -3.065}, "volume_above_measured_percent": 1.9, "vCPU_hours": 0.55, "longest_run": "Our DFT code, B3LYP single point with band energies (20 atoms, 24 k-points, bands at 4 k-points): 48 s on 16 vCPUs (Intel Xeon)"}, {"method": "HSE06", "program": "our DFT code", "values": {"formation energy": -2.846}, "volume_above_measured_percent": -0.4, "vCPU_hours": 0.48, "longest_run": "Our DFT code, HSE06 relaxation (20 atoms, 12 k-points, 4 steps): 35 s on 16 vCPUs (Intel Xeon Platinum 8259CL)"}, {"method": "HSE06", "program": "VASP 6.6.1", "values": {"formation energy": -2.852}, "volume_above_measured_percent": -0.6}, {"method": "HSE06+D3", "program": "our DFT code", "values": {"formation energy": -2.941}, "volume_above_measured_percent": -3.3, "vCPU_hours": 0.78, "longest_run": "Our DFT code, HSE06 single point with band energies (20 atoms, 24 k-points, bands at 3 k-points): 47 s on 16 vCPUs (Intel Xeon)"}, {"method": "HSEsol", "program": "our DFT code", "values": {"formation energy": -2.934}, "volume_above_measured_percent": -3.0, "vCPU_hours": 1.0, "longest_run": "Our DFT code, HSEsol single point with band energies (20 atoms, 24 k-points, bands at 3 k-points): 1.9 min on 16 vCPUs (Intel Xeon)"}, {"method": "PBE0", "program": "our DFT code", "values": {"formation energy": -2.865}, "volume_above_measured_percent": -0.5, "vCPU_hours": 0.59, "longest_run": "Our DFT code, PBE0 single point with band energies (20 atoms, 24 k-points, bands at 3 k-points): 29 s on 16 vCPUs (AMD EPYC)"}, {"method": "r²SCAN0", "program": "our DFT code", "values": {"formation energy": -3.029}, "volume_above_measured_percent": -1.8, "vCPU_hours": 0.48, "longest_run": "Our DFT code, r²SCAN0 single point with band energies (20 atoms, 24 k-points, bands at 3 k-points): 49 s on 16 vCPUs (Intel Xeon)"}, {"method": "r²SCANh", "program": "our DFT code", "values": {"formation energy": -3.047}, "volume_above_measured_percent": -1.1, "vCPU_hours": 0.66, "longest_run": "Our DFT code, r²SCANh relaxation (20 atoms, 12 k-points, 5 steps): 46 s on 16 vCPUs (Intel Xeon)"}, {"method": "HSE06, corrected for spin–orbit coupling", "program": "our DFT code", "structure_from": "HSE06", "spin_orbit_shift_from": {"formation energy": "r²SCAN+SOC in our DFT code"}, "values": {"formation energy": -2.841}, "vCPU_hours": 1.3, "longest_run": "Our DFT code, HSE06+SOC single point with band energies (20 atoms, 18 k-points, bands at 1 k-point): 4.4 min on 16 vCPUs (Intel Xeon)"}], "the RPA": [{"method": "RPA", "program": "VASP 6.6.1", "structure_from": "r²SCAN", "uncertainty_of_the_calculation": {"formation energy": 0.03, "cohesive energy": 0.05}, "notes": ["The RPA's orbitals, r²SCAN's and not PBEsol's, were chosen here partly because they matched measured energies and volumes slightly better, in tests that may have included this crystal."], "values": {"formation energy": -3.01, "cohesive energy": 5.79}}], "quantum Monte Carlo and coupled clusters": [{"method": "diffusion Monte Carlo", "program": "QMCPACK 4.4.0; Quantum ESPRESSO 7.5", "structure_from": "r²SCAN", "uncertainty_of_the_calculation": {"cohesive energy": 0.08}, "notes": ["In our tests, compounds of Nb, Mo, Rh, Pd, W and Pt were bound too weakly, by up to 1.5 eV for each such atom, so the cohesive energy of Ca₃WO₆ may be up to 0.15 eV per atom too low, beyond its error.", "Spin–orbit coupling, which is left out, lowers the free atoms by about 0.04 eV per atom, by measured or calculated levels, so the cohesive energy of Ca₃WO₆ is too high by up to about that much, here and in a functional alike."], "values": {"cohesive energy": 6.0}}]}, "without_a_value": [{"methods": ["AM05 in VASP"], "why": "It ran, and gave no value of this that we count. Its report says: Elemental O couldn't be calculated in AM05, so there is no formation energy."}, {"methods": ["r²SCAN-L in VASP"], "why": "Our set-up doesn't run it."}, {"methods": ["OFR2 in VASP"], "why": "Our set-up doesn't run it."}, {"methods": ["AFQMC on cohesion, on r²SCAN in our DFT code"], "why": "Our set-up doesn't run it: Its cell has over 96 electrons to be walked, which is too many for the memory that a run is given here, in the larger basis that a cohesive energy needs."}]}